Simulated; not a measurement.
{"formula": "Hf2TiAlC", "space_group": "P4/mmm", "property": "relaxed structure and formation energy", "method": {"name": "r²SCAN", "program": "dft", "known_error": "On alloys and other crystals with few anions or none in our tests, it missed measured formation enthalpies by 0.05 eV per atom and volumes by 1.5% on average. Its competing phases and elements may have used any of our builds. Put on one zero, their energies agreed within 0.13 meV per atom in nine of ten, but about one magnetic run in fifty ended in another state."}, "notes": ["A learned potential took the relaxation's first steps, and DFT finished it. No distortion of lower symmetry was looked for, except any that an order of spins or orbitals brings, so the crystal may be unstable against one.", "The values with spin–orbit coupling rest on a further run, with no atom moved and the spins started along c. All the others leave it out.", "The hull is built from a list of measured and predicted phases of these elements, in the same method. Most of those were relaxed by a learned potential and then loosely by DFT, which in a few left the potential's cell as it was.", "In our tests the cohesive energies of 22 transition metals missed by 0.4 eV per atom on average, and a compound carries its elements' errors in proportion.", "The states at the Fermi level are averaged over about 0.1 eV.", "Our list of phases has no other structure of this formula, so none was compared."], "caution": "Some of these results are doubtful; see the notes after them.", "values": {"formation_energy_eV_per_atom": -0.593, "energy_above_hull_meV_per_atom": 87, "cohesive_energy_eV_per_atom": 6.32, "band_gap_eV": 0.0, "states_at_fermi_level_per_eV_per_atom": 0.57, "unenhanced_sommerfeld_coefficient_mJ_per_K2_per_mol_of_atoms": 1.33, "density_g_per_cm3": 8.9, "volume_Å3_per_atom": 16.57, "magnetic_order": "antiferromagnetic", "kind_of_order_is_decided_in_this_method": true, "net_moment_μB_per_formula_unit": 0.0, "formation_energy_with_spin_orbit_eV_per_atom": -0.594, "band_gap_with_spin_orbit_eV": 0.0, "states_at_fermi_level_with_spin_orbit_per_eV_per_atom": 0.58, "dimensions_of_bonding": 3, "is_polar": false, "nearest_neighbours_Å": {"Ti–C": 2.08, "Hf–C": 2.23, "Hf–Al": 3.05}, "neighbours": {"Hf": "2 C at 2.23 Å (180° apart), 4 Ti at 3.05 Å, 4 Al at 3.05 Å and 4 Hf at 3.16 Å", "Ti": "2 C at 2.08 Å (180° apart), 8 Hf at 3.05 Å and 4 Al at 3.16 Å", "Al": "8 Hf at 3.05 Å and 4 Ti at 3.16 Å [cuboctahedron]", "C": "2 Ti at 2.08 Å and 4 Hf at 2.23 Å [CTi₂Hf₄ octahedron]"}, "lowest_mixture_of_other_formulas": [{"formula": "Hf2Ti2Al3", "space_group": "P6/mmm", "share_of_atoms": 0.4, "formation_energy_eV_per_atom": -0.457, "structure_is_by_analogy": true}, {"formula": "Hf3C2", "space_group": "Fddd", "share_of_atoms": 0.381, "formation_energy_eV_per_atom": -0.929, "structure_is_from": "Alexandria"}, {"formula": "Ti3Al", "space_group": "P6_3/mmc", "share_of_atoms": 0.114, "formation_energy_eV_per_atom": -0.296, "structure_is_from": "the Materials Project"}, {"formula": "Hf6C5", "space_group": "C2/m", "share_of_atoms": 0.105, "formation_energy_eV_per_atom": -1.04, "structure_is_from": "Alexandria"}], "energy_above_that_mixture_meV_per_atom": 87}, "structure": {"cell": {"a": 4.466, "c": 4.154}, "sites": [["Hf", "2e", 0, 0.5, 0.5], ["Ti", "1a", 0, 0, 0], ["Al", "1c", 0.5, 0.5, 0], ["C", "1b", 0, 0, 0.5]], "relaxed_in": "r²SCAN", "before_relaxation": {"source": "a calculated one from the Alexandria database", "space_group": "P4/mmm", "cell": {"a": 4.47, "c": 4.187}, "sites": [["Hf", "2e", 0, 0.5, 0.5], ["Ti", "1a", 0, 0, 0], ["Al", "1c", 0.5, 0.5, 0], ["C", "1b", 0, 0, 0.5]]}}, "notes_on_the_results": {"notes": ["The formation energy is relative to hcp Hf, ω-Ti (lower in r²SCAN than its usual form), fcc Al and graphite.", "DFT often gives a metal weak moments that the real one lacks, so this one's may not be real."]}, "run_times": {"relaxation_and_ground_state": ["The learned potential PET-MAD, first guess at the structure, which DFT may not use (5 atoms): 8 s on 4 vCPUs (Intel Xeon).", "r²SCAN single point, 10 runs: from 7 s (5 atoms, 384 k-points, light settings) to 27 s (10 atoms, 192 k-points, spin-polarised, light settings) on 4 vCPUs, summing to 2.2 min.", "r²SCAN relaxation, 2 runs (5 atoms, 432 k-points, spin-polarised, 5 steps): 16 to 21 s each on 4 vCPUs (Intel Xeon).", "r²SCAN relaxation (10 atoms, 512 k-points, spin-polarised, 4 steps): 9 s on 16 vCPUs (AMD EPYC).", "r²SCAN single point with band energies (10 atoms, 512 k-points, bands at 153 k-points, spin-polarised): 19 s on 16 vCPUs (Intel Xeon).", "r²SCAN single point with density of states (10 atoms, 175 k-points, 1,400-point k-mesh for the density of states, spin-polarised): 7 s on 16 vCPUs (AMD EPYC).", "r²SCAN+SOC single point with density of states (10 atoms, 175 k-points, 1,400-point k-mesh for the density of states): 20 s on 16 vCPUs (AMD EPYC).", "Together these used 27 vCPU-minutes."]}}